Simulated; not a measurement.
{"formula": "NdMnAsO", "space_group": "P4/nmm", "property": "electric field gradients and quadrupole couplings", "method": {"name": "r²SCAN", "program": "our DFT code", "known_error": "In our tests on 74 crystals, none a known magnet or with a U, 83 quadrupole couplings lay typically 10% from the measured ones, but small ones can be far off, and in four salts with nearly degenerate d orbitals Fe's Mössbauer splittings were mostly 1.6 to 3 times too large."}, "notes": ["The gradients are for atoms at rest. Vzz is the tensor's principal value of largest size. A coupling is the size of eQVzz/h, for the isotope's tabulated quadrupole moment Q (Stone, IAEA, INDC(NDS)-0833, 2021).", "The gradients are those of the magnetic state, whose order, uneven filling of the orbitals or slight distortion can give a site a gradient or an asymmetry that the structure's symmetry forbids. Where it makes a site's atoms differ, the largest is given. An NQR line leaves out the hyperfine field of that order, which would split it.", "Any hyperfine field from the 4f moments of Nd is left out.", "The remaining notes are on the crystal's structure and ground state.", "Nd is calculated as trivalent, with its 4f electrons held in the core, so their moment and levels are left out. Its PAW file is pslibrary's, regenerated with an added f projector that was set by agreement with VASP.", "r²SCAN can choose the wrong magnetic order, or give one to a crystal that really has none."], "caution": "The crystal's structure or ground state is in some doubt; see the notes after the results.", "values": {"sites": {"Nd": {"Vzz_1e21_V_per_m2": null}, "Mn": {"Vzz_1e21_V_per_m2": 2.1, "asymmetry": 0.0, "isotope": "55Mn", "quadrupole_coupling_size_MHz": 16.8, "highest_NQR_line_MHz": 5.03}, "As": {"Vzz_1e21_V_per_m2": -3.63, "asymmetry": 0.0, "Vzz_axis": "along c", "isotope": "75As", "quadrupole_coupling_size_MHz": 27.3, "highest_NQR_line_MHz": 13.6}, "O": {"Vzz_1e21_V_per_m2": 0.63, "asymmetry": 0.0, "isotope": "17O", "quadrupole_coupling_size_MHz": 0.393, "highest_NQR_line_MHz": 0.118}}}, "structure": {"origin_choice": 2, "cell": {"a": 4.066, "c": 8.962}, "sites": [["Nd", "2c", 0.25, 0.25, 0.3698], ["Mn", "2a", 0.75, 0.25, 0], ["As", "2c", 0.25, 0.25, 0.8308], ["O", "2b", 0.75, 0.25, 0.5]], "relaxed_in": "r²SCAN", "starting_structure": "a calculated one from the Materials Project"}, "ground_state": {"method": "r²SCAN", "program": "our DFT code", "energy_above_hull_meV_per_atom": 0, "magnetic_order_without_4f_moments": "antiferromagnetic"}, "notes_on_the_results": {"notes": ["In 10²¹ V/m², Vzz comes out as +10.2 (asymmetry 0.00) at Nd. That isn't given as a value, since the 4f electrons are frozen as a round shell, which leaves out their own gradient.", "By Löwdin's projections, As's p orbital along the axis of Vzz holds 1.46 electrons, and the two across it 1.43 each on average. These counts move charge from anions to cations, so they compare only between sites with like neighbours, and to about 0.03 electron. In our tests an imbalance of under 0.2 electron followed the gradient poorly.", "The remaining notes are on the crystal's structure and ground state.", "Without a U, the gap in r²SCAN of a compound with moments on an open d shell can be several times too narrow."]}, "run_times": {"this_property": ["Our DFT code, r²SCAN single point with electric field gradients (8 atoms, 294 k-points, spin-polarised): 44 s on 4 vCPUs (AMD EPYC).", "Our DFT code, r²SCAN single point (8 atoms, 294 k-points, spin-polarised): 61 s on 4 vCPUs (AMD EPYC).", "Together these used 7.0 vCPU-minutes."]}}